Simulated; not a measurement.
{"formula": "CaBiF6", "space_group": "C2/m", "property": "magnetic ground state among collinear orders", "method": {"name": "r²SCAN+rVV10", "program": "dft", "known_error": "On insulators without a U in our tests, it told rightly whether a magnet has a net moment or is an antiferromagnet in 124 of 135, missed measured ordered moments by 0.4 μB on average, and gave an order to 9 of 22 that really have none. Its competing phases and elements may have used any of our builds. Put on one zero, their energies agreed within 0.13 meV per atom in nine of ten, but about one magnetic run in fifty ended in another state."}, "notes": ["The moments are spins alone, and a site's is that within a sphere whose radius is about 0.4 of its atom's shortest bond.", "A label such as F1 counts that element's sites, in the structure's order.", "The values leave out spin–orbit coupling."], "caution": "Some of these results are doubtful; see the notes after them.", "values": {"magnetic_order": "antiferromagnetic", "kind_of_order_is_decided_in_this_method": true, "net_moment_μB_per_formula_unit": 0.0, "site_moments_μB": {"Bi": [0.14, -0.14], "F1": [0.1, -0.1], "F2": [0.12, -0.12]}, "list_of_orders": [{"order": "the ground state's order (spins opposed in all of the F1–F2 pairs at 2.76 Å, none of the F2–F2 pairs at 3.06 Å, none of the F1–F2 pairs at 3.18 Å and all at 3.22 Å)", "energy_meV_per_magnetic_atom": -1.6}, {"order": "spins opposed in half of the F1–F2 pairs at 2.76 Å, half of the F2–F2 pairs at 3.06 Å, all of the F1–F2 pairs at 3.18 Å and none at 3.22 Å", "energy_meV_per_magnetic_atom": -1.4}, {"order": "spins opposed in all of the F1–F2 pairs at 2.76 Å, all of the F2–F2 pairs at 3.06 Å, none of the F1–F2 pairs at 3.18 Å and none at 3.22 Å", "energy_meV_per_magnetic_atom": -1.4}, {"order": "parallel spins", "energy_meV_per_magnetic_atom": 0}]}, "structure": {"cell": {"a": 5.581, "b": 8.198, "c": 5.567, "beta": 100.94}, "sites": [["Ca", "2a", 0, 0, 0], ["Bi", "2d", 0, 0.5, 0.5], ["F", "4i", 0.225, 0, 0.7152], ["F", "8j", 0.2173, 0.3359, 0.7519]], "relaxed_in": "r²SCAN+rVV10", "starting_structure": "a calculated one from the Alexandria database"}, "ground_state": {"method": "r²SCAN+rVV10", "program": "dft", "energy_above_hull_meV_per_atom": 146}, "notes_on_the_results": {"notes": ["By their coarse meshes of k-points, the list's energies can be several meV off.", "Another structure of this formula, one from the Materials Project in space group R-3, lies 37 meV per atom below the crystal.", "Spins are parallel out to 2.69 Å, and opposed in all of the F1–F2 pairs at 2.76 Å and in none at 3.00 Å. Each spin is spread over several atoms or lies between them. The spin density's absolute value adds up to 1.06 μB per formula unit, and the moments within atomic spheres, without their signs, to 0.83. The state that counts as parallel spins has a net moment of 1.00 μB per formula unit.", "This is the lowest state found from 11 collinear starts. The list's distances and energies, per Bi or F atom, are from rougher runs with fewer k-points, on the structure relaxed from parallel spins. With the two compared states relaxed and with the full k-points, this state lies 1.6 meV per Bi or F atom below parallel spins. The list leaves out the starts that lost their opposed spins, or that were compared only on other k-points, and some higher states. In the list, the state at 0 is a metal.", "In r²SCAN+rVV10, a gap as narrow as this crystal's is often half the real one, or less.", "By the formula's charges, its Bi has a partly filled s shell, so in the real crystal those ions may split into two valences, and have no moments. In our tests the lowest forms of BaBiO₃, SrBiO₃ and BiO₂ had two Bi sites and no moments.", "In a separate calculation of its elastic constants at 0 K, a strain lowered the structure's energy, so it came out mechanically unstable. These values are for it undistorted. That separate calculation had parallel spins, on the nearly identical structure to which they relax."]}}